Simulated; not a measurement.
{"formula": "La3MnAlSe7", "space_group": "P6_3", "property": "magnetocrystalline anisotropy and orbital moments", "method": {"name": "r²SCAN with spin–orbit coupling, in the projected form, by second variation, without the spins' canting", "program": "dft", "known_error": "On insulators with first-row d³ or high-spin d⁵ ions in our tests, it missed the measured anisotropy by up to 0.35 meV per magnetic atom. On eight of those in the DFT code, second variation missed by up to 0.13 meV, which was half of that crystal's measured value, and gave the wrong sign for one with a tiny anisotropy. r²SCAN has no unique form for spins that can tilt. On 60 random magnets with small cells, in the DFT code but with older PAW data and coarser k-meshes, the spin–orbit part in its multicollinear form, which we trust less, differed from the projected form's by a median of 21%, and had the other sign for 6."}, "notes": ["These values belong to the calculated collinear order, which may well not be the real one, and another order would have others.", "The anisotropy is for 0 K, and includes the dipolar energy. We haven't tested the orbital moments against measurements.", "The remaining notes are on the crystal's structure and ground state.", "Without a U, the gap in r²SCAN+rVV10 of a compound with moments on an open d shell can be several times too narrow.", "r²SCAN+rVV10 can choose the wrong magnetic order, or give one to a crystal that really has none."], "caution": "Some of these results are doubtful; see the notes after them.", "values": {"anisotropy_constant_MJ_per_m3": -0.064, "anisotropy_energy_meV_per_magnetic_atom": -0.12, "easy_plane_at_right_angles_to": "c", "direction_is_clear_of_the_known_error": false, "orbital_moments_μB": {"spins along c": {"Mn": 0.016}, "spins along a": {"Mn": 0.017}}}, "structure": {"cell": {"a": 10.582, "c": 6.339}, "sites": [["La", "6c", 0.1456, 0.3749, 0], ["Mn", "2a", 0, 0, 0.2841], ["Al", "2b", "1/3", "2/3", 0.4156], ["Se", "2b", "1/3", "2/3", 0.7855], ["Se", "6c", 0.0942, 0.2391, 0.5428], ["Se", "6c", 0.0949, 0.5755, 0.2724]], "relaxed_in": "r²SCAN+rVV10", "starting_structure": "a guess, made by putting other elements into another crystal's structure, and relaxing or resizing it with learned potentials"}, "ground_state": {"method": "r²SCAN+rVV10", "program": "dft", "energy_above_hull_meV_per_atom": 0, "magnetic_order": "antiferromagnetic"}, "notes_on_the_results": {"notes": ["In the calculated order, spins are opposed in all of the Mn–Mn pairs at 3.17 Å. The real crystal's pattern can be another.", "Spin–orbit coupling is added to the collinear state by second variation. In r²SCAN the spin moments within atomic spheres are Mn ±4.32 μB. Without spin–orbit coupling, and on a rough k-mesh, the gap is about 2.0 eV.", "The spins come out lying in the plane at right angles to c. Along c they cost 0.122 meV per magnetic atom more, so K = −0.064 MJ/m³, to within about 0.005 from the k-points and their smearing. In our tests on insulators semilocal functionals have missed by as much as this K, so which direction is easiest is in some doubt.", "In meV per magnetic atom, the energy along a less that along c is made of −0.033 from spin–orbit coupling in second variation and −0.089 from the dipolar fields between the atoms (without a sample's shape). Half the change in each element's spin–orbit energy is La −0.016, Mn −0.027, Al +0.000, Se +0.011. That splits what two elements cause together equally between them, and would add up to the first part if second order were exact.", "Orbital moments are means over a site's atoms, projected on orthogonalised (Löwdin) atomic orbitals, in second variation, and positive where parallel to the atom's spin.", "The dipolar part is summed over the spin density of the run without spin–orbit coupling. It leaves out each atom's field on itself, taking an atom to be all the points that lie nearest to it. With touching spheres as the atoms, it would be −0.090 meV per magnetic atom, in place of −0.089.", "In its projected form, r²SCAN sees the spin density only along the direction that is being tested, so a tilt of the spins away from that direction has no exchange field. Symmetry lets the spins cant when they lie along some of these directions. The projected form leaves out the energy of that canting, which can exceed the whole anisotropy, and reverse its sign. Second variation in the multicollinear form, which includes canting but can also give an ion a false anisotropy, above all one of spin ½, would make the whole energy along a less that along c −0.121 meV per magnetic atom, in place of −0.122.", "The finest k-mesh has 288 points, with a smearing of 0.05 eV. The directions are compared by their free energies at that smearing. The PAW data and the cutoff, of 528 eV, are the defaults of the DFT code."]}, "run_times": {"this_property": ["r²SCAN single point (24 atoms, 36 k-points, spin-polarised): 41 s on 8 vCPUs (Intel Xeon).", "NumPy and SciPy, dipolar sum over the spin density: 19 s on 8 vCPUs (Intel Xeon).", "r²SCAN single point with force-theorem magnetic anisotropy, continued from the converged state, 2 runs (24 atoms, 36 k-points, 288-point k-mesh for the non-self-consistent bands, spin-polarised): 6.6 to 6.8 min each on 8 vCPUs (Intel Xeon).", "Together these used 1.9 vCPU-hours."]}}